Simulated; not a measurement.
{"material": "amorphous C₈₉Si₁₁ at 3.115 g/cm³", "nominal_atomic_percent": {"C": 89.0, "Si": 11.0}, "how_its_cells_were_made": "Learned potentials (NEPs) cooled 6 melts of about 100 atoms (starting temperature 4800 to 5500 K) at 43 to 720 K/ps, at the stated density. Of several coolings of each, the amorphous one of lowest energy was annealed by the learned potential PET-MAD. The amorphous ones were 6 from NEP89. VASP, in r²SCAN+rVV10 without spin, then relaxed each glass's atoms at 0 K. Springs hindered gas molecules from forming while it was hot. The density is an input. So fast a quench leaves far more dangling bonds than a real film has, and the composition may really crystallise or unmix.", "cell": "Number 5 of 6. One cell's values scatter about the glass's.", "atoms_in_the_cell": {"C": 89, "Si": 11}, "structure": {"method": "A learned potential's quench, last relaxed in r²SCAN+rVV10 by our DFT code.", "cubic_cell_side_angstrom": 9.023, "positions_angstrom": {"C": [[1.78, 8.16, 2.37], [6.63, 0.95, 4.38], [0.9, 3.32, 3.52], [5.4, 5.3, 4.24], [0.34, 2.03, 5.63], [5.98, 2.28, 1.53], [7.07, 3.68, 5.79], [6.93, 2.16, 7.48], [1.38, 8.14, 8.67], [0.21, 6.4, 2.96], [3.93, 3.46, 1.4], [6.15, 5.73, 0.94], [6.22, 4.38, 3.13], [7.98, 7.6, 0.27], [5.63, 2.94, 2.95], [0.79, 2.18, 1.09], [8.67, 0.89, 8.43], [2.81, 2.22, 4.33], [7.37, 8.4, 6.12], [3.24, 3.23, 7.83], [7.3, 0.21, 2.14], [4.9, 2.9, 0.56], [7.27, 1.44, 8.76], [1.72, 4.52, 5.84], [2.76, 4.17, 1.02], [2.13, 4.99, 2.1], [2.42, 0.32, 1.61], [0.08, 3.14, 4.76], [4.35, 7.38, 0.58], [7.31, 6.67, 4.46], [5.68, 5.41, 2.18], [4.65, 1.1, 7.13], [1.68, 1.56, 1.94], [7.31, 2.48, 0.89], [6.81, 7.35, 7.17], [6.93, 4.8, 7.8], [6.18, 6.2, 5.09], [1.8, 5.19, 4.65], [8.91, 3.97, 2.56], [7.31, 5.05, 0.27], [4.68, 5.55, 6.99], [4.88, 0.44, 8.37], [3.95, 8.57, 8.91], [8.71, 8.64, 3.9], [0.01, 8.64, 0.06], [0.63, 2.04, 8.63], [7.72, 4.51, 3.4], [4.23, 3.32, 2.73], [2.14, 4.35, 3.5], [2.39, 4.1, 8.71], [5.7, 3.02, 5.63], [1.76, 6.72, 0.01], [3.13, 7.55, 6.45], [5.5, 2.32, 7.03], [4.09, 7.24, 3.14], [7.96, 5.95, 3.48], [5.7, 2.11, 4.27], [8.66, 2.99, 1.52], [4.92, 6.12, 3.11], [6.21, 0.34, 0.01], [6.02, 0.64, 1.52], [4.8, 3.31, 8.09], [0.63, 5.71, 0.28], [1.22, 6.48, 4.41], [6.62, 7.88, 8.7], [8.29, 6.19, 8.93], [1.59, 1.96, 3.35], [5.66, 6.95, 0.39], [4.88, 0.17, 5.9], [5.43, 4.64, 7.71], [7.59, 3.52, 7.24], [2.54, 0.06, 0.09], [7.95, 3.85, 4.74], [0.98, 4.52, 8.31], [0.27, 7.9, 2.6], [7.59, 0.44, 3.43], [8.17, 7.72, 5.02], [5.51, 6.74, 6.39], [6.3, 0.15, 5.45], [7.99, 3.69, 0.42], [1.16, 5.22, 6.99], [0.29, 6.91, 5.52], [0.04, 6.09, 6.59], [0.66, 5.29, 1.91], [8.9, 3.42, 8.24], [4.45, 7.82, 6.2], [7.81, 6.15, 7.42], [8.36, 8.37, 1.49], [3.37, 3.56, 3.85]], "Si": [[4.33, 4.31, 5.34], [8.19, 1.02, 6.65], [1.04, 0.66, 4.58], [2.46, 1.54, 7.98], [2.57, 7.76, 4.05], [2.09, 2.71, 6.04], [2.83, 6.09, 7.55], [1.66, 8.6, 6.72], [4.17, 1.0, 4.33], [2.87, 6.74, 1.6], [4.36, 8.95, 2.28]]}}, "density": {"method": "It's an input.", "g_per_cm3": 3.11}, "pressure": {"method": "The static pressure at that density, in r²SCAN+rVV10 by our DFT code.", "known_error": "It was within 1.5 GPa of VASP's in 19 films. It depends on the quench, and isn't a prediction of a deposited film's stress.", "gpa": 7.0}, "thermal_conductivity": {"method": "Calculated by the harmonic theory of Allen and Feldman, in r²SCAN+rVV10 without spin, by our plane-wave PAW DFT code. That relaxed the cell's atoms again at its volume, to 0.003 eV/Å, and found its force constants by perturbation theory, at 500 eV and the k-point (¼, ¼, ¼). They were interpolated to 4×4×4 wavevectors. The long-ranged forces of the Born charges are left out in this cell, where the filled and empty levels at that k-point, which may be a defect's, lie within 0.5 eV, and the levels there are smeared by 0.05 eV. A mode's diffusivity sums its couplings to the others by the heat flux, and we gave that sum's delta function a Gaussian's standard deviation of 2.7 meV, which is four spacings of the lower half of the modes. The modes have Bose–Einstein statistics, and the structure is frozen at every temperature. Anharmonicity, the long free paths of sound waves, any electrons' heat and a film's interfaces are left out.", "known_error": "It failed its check, and can read far too low. For 17 films of silicon nitride, silicon and carbon at room temperature, it gave a median 0.7 of the measured value, and 0.4 to 1.0 for eight in ten. It told them apart no better than one constant does. Hydrogenated silicon came out at a third of the measured value, and a bulk diamond-like carbon at under a tenth. Three carbon films read 0.8 to 1.5 at room temperature, and 0.4 to 0.9 at 100 K.", "cautions": ["Some of these results are doubtful; see the notes after them."], "at_300_k_w_per_m_k": 1.65, "along_x_y_and_z_at_300_k_w_per_m_k": [1.66, 1.64, 1.64], "by_temperature_w_per_m_k": {"100 K": 0.415, "150 K": 0.759, "200 K": 1.1, "250 K": 1.4, "300 K": 1.65, "400 K": 2.02, "500 K": 2.26, "600 K": 2.43}, "notes_on_the_results": {"cautions": ["In this cell, halving or doubling the Gaussian changes the value at 100 K by 31%."]}}, "run_times": ["r²SCAN+rVV10 relaxation, perturbation theory and Allen–Feldman sums in our DFT code (100 atoms): 297 s on 16 vCPUs (AMD EPYC)."]}